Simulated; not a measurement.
{"formula": "Sc2CoPd", "space_group": "P4/mmm", "property": "magnetic ground state among collinear orders", "method": {"name": "r²SCAN", "program": "dft", "known_error": "On metals of V to Ni other than oxides and halides in our tests, it told rightly whether a magnet has a net moment or is an antiferromagnet in 82 of 96, made strong magnets' net moments 14% too large on average, and gave moments to 13 of 22 that have no magnetic order. Its competing phases and elements may have used one too. Put on one zero, their energies agreed within 0.13 meV per atom in nine of ten, but about one magnetic run in fifty ended in another state."}, "notes": ["The moments are spins alone, and a site's is that within a sphere whose radius is about 0.4 of its atom's shortest bond.", "The polarisation is averaged over about 0.1 eV.", "Moments that are too large can reverse the polarisation's sign, as they do in iron.", "In our tests r²SCAN made most magnetic metals' net moments too large, a few by over half. A weak moment can be several times too large, and even a large one may not be real."], "caution": "Some of these results are doubtful; see the notes after them.", "values": {"magnetic_order": "ferromagnetic", "kind_of_order_is_decided_in_this_method": true, "net_moment_μB_per_formula_unit": 0.74, "magnetisation_T": 0.13, "site_moments_μB": {"Sc": -0.16, "Co": 1.4, "Pd": 0.05}, "spin_polarisation_at_fermi_level_percent": 36, "list_of_orders": [{"order": "parallel spins", "energy_meV_per_magnetic_atom": 0}, {"order": "spins opposed in none of the Co–Co pairs at 3.22 Å and 1/6 at 6.44 Å", "energy_meV_per_magnetic_atom": 23}, {"order": "spins opposed in none of the Co–Co pairs at 3.22 Å and 1/3 at 6.44 Å", "energy_meV_per_magnetic_atom": 75}, {"order": "spins opposed in half of the Co–Co pairs at 3.22 Å and none at 6.44 Å", "energy_meV_per_magnetic_atom": 106}, {"order": "spins opposed in all of the Co–Co pairs at 3.22 Å and none at 6.44 Å", "energy_meV_per_magnetic_atom": 192}]}, "structure": {"cell": {"a": 3.226, "c": 6.434}, "sites": [["Sc", "2g", 0, 0, 0.2369], ["Co", "1c", 0.5, 0.5, 0], ["Pd", "1d", 0.5, 0.5, 0.5]], "relaxed_in": "r²SCAN", "starting_structure": "a calculated one from the Alexandria database"}, "ground_state": {"method": "r²SCAN", "program": "dft", "energy_above_hull_meV_per_atom": 0}, "notes_on_the_results": {"notes": ["By their coarse meshes of k-points, the list's energies can be several meV off.", "Learned potentials relaxed some other structures of this formula and put them higher, and DFT didn't calculate them, so one may still be lower.", "This is the lowest state found from eight collinear starts. The list's distances and energies, per Co, are from rougher runs with fewer k-points, on the structure relaxed from parallel spins. With the two compared states relaxed and with the full k-points, the best other state lies 24 meV per Co higher. The best other state turns over less often than the simplest orders do, as with two layers up and two down. Against parallel spins, one of the simplest lies at +74 meV per Co with the full k-points, and any that had only a rougher run may lie lower. The list leaves out further states, from +162 up."]}}